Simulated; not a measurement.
{"property": "core-level binding energies and their shifts (XPS)", "surface": "amorphous SiO₂ with 4.1 OH per nm²", "species": "What this step leaves on the surface.", "step": "First ligand exchange, on amorphous SiO₂ with 4.1 OH per nm²: AlMe₂(OiPr) monomer binds at O–H and loses Me as CH₄", "equation": "O–H* + AlMe₂(OiPr) → O–AlMe(OiPr)* + CH₄", "notation": "A star marks what is bound to the surface. Me is methyl and OiPr is isopropoxo. AlMe₂(OiPr) arrives as a monomer. Such compounds can form dimers or chains, and the energies leave out what it takes to part those.", "molecules": ["AlMe₂(OiPr), isopropoxodimethylaluminium (DMAI)", "CH₄, methane"], "structure_from": "r²SCAN+rVV10 in our DFT code relaxed it, after a search with a learned potential. In that functional the step's energy is -3.20 eV, where a negative one is downhill. That doesn't show that the step occurs, and the product may have lower forms.", "series": ["Core levels after a step on several surfaces: AlMe₂(OiPr) monomer binds at X–H and loses Me as CH₄, changing the surface", "Core levels after a step on amorphous SiO₂ with 4.1 OH per nm²: a precursor of Al binds at O–H and loses Me as CH₄, changing the rest of the precursor", "Core levels after a step on amorphous SiO₂ with 4.1 OH per nm²: AlMe₂(OiPr) monomer loses one Me after another, the first as it arrives from the gas, changing the number of ligands already lost"], "slab": "The slab was cut from a glass that the learned potential PET-MAD-S 1.6 quenched from the melt, and that r²SCAN+rVV10 relaxed to zero stress. Its lower part is held, and the cut bonds there are capped with H or OH. That potential chose which silanols to condense, and annealed the top, and r²SCAN+rVV10 then chose among several forms. Here its cell has 61 O, 29 Si, 21 H, Al and 4 C in all, on 1.45 nm², which makes 0.69 of the added species per nm². This is one patch of 1.5 nm² of one glass, whose sites differ from each other and from other patches'. It has strained small rings, and hollows about 5 Å deep. The clean face is metastable, as a rearranged form of a slab of 101 atoms lies about 1.6 eV lower in r²SCAN+rVV10.", "definition": "A binding energy is the energy that takes one electron out of that atom's core shell, with the other electrons relaxed and the nuclei held, as in the main line of an X-ray photoelectron spectrum (XPS). It counts from the clean face's vacuum level, with the substrate's own lines held where they are on the clean face, as spectra are aligned in practice. A measured spectrum counts from the sample's Fermi level, and so lies several eV lower, so it's the distances between the lines here, the substrate's included, that compare with one. A shift is this line less the other, so that a positive one is a higher binding energy. Its initial-state part is the change in the depth of the shell's Kohn–Sham level without a hole, and its final-state part is the rest, which is negative where the hole is better screened. Satellites, multiplets and vibrations are left out.", "method": "Plane-wave PAW DFT in VASP 6.6.1, in r²SCAN, HSE06 and PBEsol, all on that one structure, with a cutoff of 450 eV, real-space projectors, Gaussian smearing of 0.05 eV, the Γ point, and the Coulomb kernel cut off across the vacuum. The PAW files are O, Si_GW, H, Al_GW and C. Each energy is the difference of two self-consistent total energies, with and without the hole (ΔSCF). The hole is spherical and has no spin, and the rest of the core is frozen. The runs have no spin. The electron leaves the slab. Our own classical correction turns the thin slab, with a hole in every cell, into a thick solid with one hole. It treats the hole as a charge in a layered dielectric (after Komsa and Pasquarello, Phys. Rev. Lett. 110, 095505, 2013), whose permittivity is the slab's own answer to a field in r²SCAN. With a hole the bands' fillings are held, with few or no empty bands, so VASP's warnings of too few bands and of their order are expected. The energy is minimised until a step gains under 3 meV, or for at most 16 steps (twice, if those still gain over 30), in PBEsol from the ground state's orbitals, and then in each other functional from the last one's. That aims at the state which grows out of the ground state, though where the hole pulls an empty level down, electrons can drift into it. Charges are Bader's, from critic2, and count the hole's own. They're only a rough guide to a shift, since a hole makes its atom's basin swell, and the border between two atoms of one element moves easily. So a species' gain of Bader electrons overstates what the hole draws from the slab, most of all where its atom is bonded to the surface. A bond here is a distance within about 0.4 Å of the sum of two covalent radii. For H that is 0.3 Å, so a line's fragment may be named without an H that bridges to the surface.", "scale": "The calculation gives only differences, so each functional is made to match one measured line of each element, which no shift depends on: Al 2p3/2 at 72.7 eV from the Fermi level in aluminium (as given by Preobrajenski et al., 2021), with HSE06 made to match r²SCAN on AlCl3 gas instead; O 1s at 539.9 eV in H2O gas (as given by Ozaki et al., 2016); C 1s at 290.84 eV in CH4 gas (as given by Wang and Chong, 2025); Si 2p3/2 at 107.1 eV in SiH4 gas (our estimate from the 107.3 eV that Ozaki et al., 2016 give for Si 2p, which we take for the doublet's centre). ", "known_errors": "Our lab check was on OH, water and small molecules on oxides, half of them on TiO₂. r²SCAN missed 14 measured shifts between two lines of one element in one sample by 0.30 eV on average, or 11% of their mean size (HSE06 by 0.31 eV and PBEsol by 0.29 eV), and by 1.1 at most, and had the right sign in 14 of the 14 of 0.2 eV or more. It missed 4 distances between lines of unlike elements by 0.34 eV on average, or 0.16% (HSE06 by 0.26 eV and PBEsol by 0.53 eV), and by 0.5 at most. That met our own marks. It had no case like this one, with such a species on this sort of substrate, so these values' errors may be larger. The scale of Al is set in a metallic crystal, and carries over to other materials less well. On such scales r²SCAN's binding energies of gases were off from measurements by -0.1 to +0.1 eV for Sn, -1.2 to -0.3 eV for Ti, -1.1 to -0.3 eV for Cr, +0.3 to +0.4 eV for Fe and +0.2 to +0.9 eV for Co (at most 0.3%), and no other element was tested. A distance between such a line and another element's has that error too, and shifts between like compounds should be surer. On the molecules by which we chose the PAW files, r²SCAN's shifts differed on average from those of all-electron PySCF, whose whole core relaxes, by 0.15 eV for Al (6%; 6 molecules; 0.09 eV in the final-state part alone), 0.03 eV for O (2%; 8 molecules; 0.05 eV in the final-state part alone), 0.05 eV for C (1%; 10 molecules; 0.03 eV in the final-state part alone) and 0.18 eV for Si (7%; 6 molecules; 0.11 eV in the final-state part alone). In tests on a few insulators and semiconductors, a line moved by 0.03 eV on average and 0.16 at most with the holes twice as far apart, at the same coverage (21 holes, in PBEsol); by 0.03 eV on average and 0.10 at most with a thicker slab (9 holes, in PBEsol); by 0.01 eV on average and 0.08 at most with a finer k-mesh (15 holes, in PBEsol); by 0.03 eV on average and 0.13 at most with a cutoff of 600 eV and exact projectors (9 holes, in r²SCAN). Between our thin slabs of one compound, the distance of the substrate's own lines from each other varies by up to about 0.4 eV (0.7 in SrTiO₃). No shift of a surface species from a free molecule was checked against measurements, and such a one also has the error of the face's vacuum level. The lines are for this coverage, and include the field of the species in the other cells. In three PBEsol tests outside metals, a quarter of the coverage moved a line by 0.14 to 0.37 eV, or 14 to 27% of the species' change to the vacuum level. A line also depends on its structure: bonds 0.02 Å shorter moved one molecule's Hf 4f by 0.22 eV.", "substrate": {"about": "Its own lines are of a hole on one atom near the clean slab's middle, which is only 5 Å under its outermost atoms, moved by their initial-state shifts to the mean of that element's atoms there.", "binding_energy_eV": {"Si 2p3/2": {"r²SCAN": 108.86, "HSE06": 108.91, "PBEsol": 108.59}, "O 1s": {"r²SCAN": 538.2, "HSE06": 538.17, "PBEsol": 538.16}}, "standard_deviation_of_those_atoms'_levels_in_r²SCAN_eV": {"Si": 0.18, "O": 0.16}, "electronic_permittivity_in_the_slab's_middle_in_r²SCAN": 2.3, "change_of_the_vacuum_level_from_the_clean_face's_in_r²SCAN_eV": -0.1}, "lines": [{"line": "Al 2p3/2", "atom": "Al1", "which_is": "Al in C4H10AlO, bonded to O and C, and to 2 O of the surface", "atoms_like_it_with_itself": 1, "bond_lengths_ang": {"O": [1.78], "C": [1.93], "surface O": [1.73, 1.9]}, "height_over_the_clean_face's_outermost_heavy_atom_ang": 0.7, "binding_energy_eV": {"r²SCAN": 79.62, "HSE06": 79.6, "PBEsol": 79.49}, "shifts": [{"from": "free AlMe2(OiPr)'s Al bonded to O and 2 C", "eV": {"r²SCAN": 0.18, "HSE06": 0.17, "PBEsol": 0.11}, "initial-state_part_in_r²SCAN_eV": 0.75, "final-state_part_in_r²SCAN_eV": -0.57}], "in_r²SCAN": {"bader_charge_without_and_with_the_hole_e": [2.42, 2.75], "species'_gain_of_bader_electrons_with_the_hole": 0.23, "correction_for_the_hole's_images_already_included_eV": 2.47}}, {"line": "O 1s", "atom": "O2", "which_is": "O in C4H10AlO, bonded to C and Al", "atoms_like_it_with_itself": 1, "bond_lengths_ang": {"C": [1.46], "Al": [1.78]}, "hydrogen_bonds": ["accepted from O, 1.98 Å from the H", "accepted from O, 1.63 Å from the H"], "height_over_the_clean_face's_outermost_heavy_atom_ang": 0.8, "binding_energy_eV": {"r²SCAN": 537.05, "HSE06": 537.03, "PBEsol": 537.18}, "shifts": [{"from": "the substrate's own line", "eV": {"r²SCAN": -1.15, "HSE06": -1.14, "PBEsol": -0.98}, "initial-state_part_in_r²SCAN_eV": -0.83, "final-state_part_in_r²SCAN_eV": -0.32}, {"from": "free AlMe2(OiPr)'s O bonded to C and Al", "eV": {"r²SCAN": 0.26, "HSE06": 0.29, "PBEsol": 0.26}, "initial-state_part_in_r²SCAN_eV": 1.02, "final-state_part_in_r²SCAN_eV": -0.76}], "in_r²SCAN": {"bader_charge_without_and_with_the_hole_e": [-1.36, -0.79], "species'_gain_of_bader_electrons_with_the_hole": 0.13, "correction_for_the_hole's_images_already_included_eV": 2.51}}, {"line": "C 1s", "atom": "C3", "which_is": "C in C4H10AlO, bonded to 3 H and Al", "atoms_like_it_with_itself": 1, "bond_lengths_ang": {"H": [1.09, 1.09, 1.09], "Al": [1.93]}, "height_over_the_clean_face's_outermost_heavy_atom_ang": 2.1, "binding_energy_eV": {"r²SCAN": 289.12, "HSE06": 289.16, "PBEsol": 289.21}, "shifts": [{"from": "free AlMe2(OiPr)'s C bonded to 3 H and Al", "eV": {"r²SCAN": -0.46, "HSE06": -0.46, "PBEsol": -0.47}, "initial-state_part_in_r²SCAN_eV": 0.05, "final-state_part_in_r²SCAN_eV": -0.51}], "in_r²SCAN": {"bader_charge_without_and_with_the_hole_e": [-0.76, -1.38], "species'_gain_of_bader_electrons_with_the_hole": 0.08, "correction_for_the_hole's_images_already_included_eV": 2.58}}, {"line": "C 1s", "atom": "C4", "which_is": "C in C4H10AlO, bonded to H, O and 2 C", "atoms_like_it_with_itself": 1, "bond_lengths_ang": {"H": [1.1], "O": [1.46], "C": [1.52, 1.52]}, "height_over_the_clean_face's_outermost_heavy_atom_ang": 2.2, "binding_energy_eV": {"r²SCAN": 291.93, "HSE06": 291.99, "PBEsol": 291.95}, "shifts": [{"from": "free AlMe2(OiPr)'s C bonded to H, O and 2 C", "eV": {"r²SCAN": 0.03, "HSE06": 0.05, "PBEsol": 0.01}, "initial-state_part_in_r²SCAN_eV": 0.6, "final-state_part_in_r²SCAN_eV": -0.57}], "in_r²SCAN": {"bader_charge_without_and_with_the_hole_e": [0.49, -0.59], "species'_gain_of_bader_electrons_with_the_hole": 0.08, "correction_for_the_hole's_images_already_included_eV": 2.59}}, {"line": "C 1s", "atom": "C5", "which_is": "C in C4H10AlO, bonded to 3 H and C", "atoms_like_it_with_itself": 2, "bond_lengths_ang": {"H": [1.09, 1.09, 1.09], "C": [1.52]}, "height_over_the_clean_face's_outermost_heavy_atom_ang": 2.1, "binding_energy_eV": {"r²SCAN": 290.1, "HSE06": 290.12, "PBEsol": 290.11}, "shifts": [{"from": "free AlMe2(OiPr)'s C bonded to 3 H and C", "eV": {"r²SCAN": -0.19, "HSE06": -0.18, "PBEsol": -0.21}, "initial-state_part_in_r²SCAN_eV": 0.32, "final-state_part_in_r²SCAN_eV": -0.51}], "in_r²SCAN": {"bader_charge_without_and_with_the_hole_e": [-0.03, -1.09], "species'_gain_of_bader_electrons_with_the_hole": 0.06, "range_of_the_like_atoms'_initial-state_shifts_from_this_one_eV": [0.0, 0.25], "correction_for_the_hole's_images_already_included_eV": 2.59}}, {"line": "O 1s", "atom": "O6", "which_is": "surface O bonded to H and Si, and to Al of the species", "atoms_like_it_with_itself": 1, "bond_lengths_ang": {"H": [0.99], "Si": [1.67], "species Al": [1.9]}, "hydrogen_bonds": ["donated to O, 1.80 Å from the H"], "height_over_the_clean_face's_outermost_heavy_atom_ang": -0.9, "binding_energy_eV": {"r²SCAN": 539.75, "HSE06": 539.74, "PBEsol": 539.64}, "shifts": [{"from": "the substrate's own line", "eV": {"r²SCAN": 1.54, "HSE06": 1.57, "PBEsol": 1.48}, "initial-state_part_in_r²SCAN_eV": 1.24, "final-state_part_in_r²SCAN_eV": 0.3}], "in_r²SCAN": {"bader_charge_without_and_with_the_hole_e": [-1.54, -0.91], "correction_for_the_hole's_images_already_included_eV": 2.31}}, {"line": "O 1s", "atom": "O7", "which_is": "surface O bonded to Si, and to Al of the species", "atoms_like_it_with_itself": 1, "bond_lengths_ang": {"Si": [1.57], "species Al": [1.73]}, "height_over_the_clean_face's_outermost_heavy_atom_ang": 0.1, "binding_energy_eV": {"r²SCAN": 537.08, "HSE06": 537.05, "PBEsol": 537.12}, "shifts": [{"from": "the substrate's own line", "eV": {"r²SCAN": -1.13, "HSE06": -1.12, "PBEsol": -1.04}, "initial-state_part_in_r²SCAN_eV": -1.18, "final-state_part_in_r²SCAN_eV": 0.05}], "in_r²SCAN": {"bader_charge_without_and_with_the_hole_e": [-1.61, -0.88], "correction_for_the_hole's_images_already_included_eV": 2.37}}], "agreement_of_the_functionals": {"shifts_whose_sign_they_agree_on": 7, "shifts_whose_sign_they_disagree_on": 0, "other_shifts_within_0.1_eV_of_zero_in_one_or_more": 1, "their_mean_span": "0.07 eV, or 11% of the shifts' mean size"}, "clean_face's_top_atoms'_binding_energies_in_r²SCAN_eV": ["O bonded to H and Si, 0.0 Å deep: 537.80", "O bonded to H and Si, 0.4 Å deep: 538.92", "O bonded to 2 Si, 2.8 Å deep: 538.15"], "structure": {"about": "In Å, with z along the outward normal. The atoms with lines are numbered, and the rest of the species and the slab's nearest atoms follow.", "cell_ang": [[12.048, 0.0, 0.0], [-0.184, 12.041, 0.0], [0.0, 0.0, 25.0]], "atoms": ["Al1 0.00 0.00 0.00", "O2 1.72 -0.42 0.11", "C3 -0.71 1.12 1.40", "C4 2.28 -0.56 1.45", "C5 3.79 -0.71 1.37", "O6 -0.16 0.94 -1.64", "O7 -0.89 -1.34 -0.65", "H -0.12 2.04 1.53", "H -0.74 0.63 2.38", "H -1.73 1.44 1.17", "C 1.63 -1.75 2.14", "H 4.24 0.14 0.85", "H 4.06 -1.62 0.84", "H 4.20 -0.76 2.37", "H 2.04 0.36 2.00", "H 0.55 -1.63 2.21", "H 1.84 -2.67 1.60", "H 2.02 -1.85 3.16", "H -0.55 0.33 -2.32", "Si -0.95 -2.16 -1.99", "H 2.63 0.69 -0.67", "Si -0.11 2.50 -2.23", "H 2.48 -2.10 -0.62", "O 3.24 1.37 -1.05", "O -0.39 2.21 -3.80", "O 1.37 3.07 -1.98", "O -2.20 -3.17 -2.03", "O -1.14 -1.08 -3.27", "O 2.73 -2.95 -1.03", "O 0.33 -3.15 -2.18", "O -1.22 3.38 -1.49", "Si 2.92 2.62 -1.99", "H -1.27 4.34 -1.60"]}, "run_times": ["the ground state of a slab in VASP, in PBEsol and then r²SCAN and then HSE06, with its answer to a field (116 atoms): 833 s on 16 vCPUs (Intel Xeon).", "a core hole of a slab in VASP, in PBEsol and then r²SCAN and then HSE06, 7 runs (116 atoms): 524 to 839 s each on 16 vCPUs (AMD EPYC, Intel Xeon)."]}